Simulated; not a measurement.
{"formula": "SrCa7Mn7CrO21", "space_group": "P1", "property": "band gap", "method": {"name": "HSE06, without phonons or spin–orbit coupling", "program": "dft", "known_error": "In our tests HSE06 and r²SCAN disagreed on which magnets are half-metals, as on Co₂MnSi and Co₂FeSi, and we have no test of one spin's gap against measurement."}, "notes": ["HSE06 exaggerates a metal's splitting of the spins, and can make a half-metal of one that really has no such gap, or no moments.", "The calculation keeps the crystal's symmetry, so it could miss a gap that needs orbitals or charges to order, or atoms to pair.", "The remaining notes are on the crystal's structure and ground state.", "r²SCAN+U can choose the wrong magnetic order, or give one to a crystal that really has none."], "caution": "The crystal's structure or ground state is in some doubt; see the notes after the results.", "structure": {"cell": {"a": 7.587, "b": 7.655, "c": 7.639, "alpha": 89.56, "beta": 90.01, "gamma": 89.78}, "sites": [["Sr", "1a", 0.0085, -0.0154, -0.001], ["Ca", "1a", 0.0065, 0.5067, 0.9534], ["Ca", "1a", 0.0094, 0.9633, 0.4962], ["Ca", "1a", 0.031, 0.5034, 0.5022], ["Ca", "1a", 0.4997, -0.0131, 0.0078], ["Ca", "1a", 0.4926, 0.9959, 0.5182], ["Ca", "1a", 0.4889, 0.5149, 0.9562], ["Ca", "1a", 0.497, 0.5422, 0.4899], ["Mn", "1a", 0.2543, 0.7376, 0.2403], ["Mn", "1a", 0.2515, 0.2296, 0.2513], ["Mn", "1a", 0.2514, 0.2486, 0.7423], ["Mn", "1a", 0.2541, 0.7432, 0.7399], ["Mn", "1a", 0.7474, 0.2565, 0.7496], ["Mn", "1a", 0.7487, 0.76, 0.7379], ["Mn", "1a", 0.754, 0.7254, 0.246], ["Cr", "1a", 0.7552, 0.2706, 0.2359], ["O", "1a", 0.0028, 0.7476, 0.2758], ["O", "1a", -0.0021, 0.2908, 0.7307], ["O", "1a", 0.0021, 0.7274, 0.7114], ["O", "1a", 0.2243, 0.7168, 0.9881], ["O", "1a", 0.244, 0.1806, 0.5027], ["O", "1a", 0.2515, 0.4787, 0.2886], ["O", "1a", 0.2658, 0.9831, 0.2012], ["O", "1a", 0.2407, 0.2664, 0.998], ["O", "1a", 0.2803, 0.7814, 0.4931], ["O", "1a", 0.2925, 0.4968, 0.709], ["O", "1a", 0.498, 0.7978, 0.7744], ["O", "1a", 0.4979, 0.1964, 0.7568], ["O", "1a", 0.5054, 0.7141, 0.2057], ["O", "1a", 0.5618, 0.1553, 0.2704], ["O", "1a", 0.7054, 0.507, 0.7198], ["O", "1a", 0.7175, 0.7931, 0.4858], ["O", "1a", 0.7534, 0.3211, 0.0124], ["O", "1a", 0.7638, 0.4686, 0.345], ["O", "1a", 0.781, 0.744, 0.9948], ["O", "1a", 0.7945, 0.0116, 0.7415], ["O", "1a", 0.9483, 0.1541, 0.2734]], "relaxed_in": "r²SCAN+U (U = 1.7 eV on Mn and 1 eV on Cr)", "starting_structure": "a calculated one from the Materials Project"}, "values": {"band_gap_eV": 0.0, "gap_of_one_spin_eV": 3.03, "sizes_of_the_largest_moments_within_atomic_spheres_μB": {"Mn": 3.36, "Cr": 1.54}}, "ground_state": {"method": "r²SCAN+U", "program": "dft", "energy_above_hull_meV_per_atom": 92, "band_gap_eV": 0.0, "magnetic_order": "ferrimagnetic", "kind_of_order_is_decided_in_this_method": false}, "notes_on_the_results": {"notes": ["It is a half-metal in HSE06: the minority spin has a gap of 3.03 eV, with the Fermi level about 1.5 eV above the gap's lower edge.", "In r²SCAN+U it is a half-metal too.", "The remaining notes are on the crystal's structure and ground state.", "The crystal's relaxation moved far from the starting structure.", "The magnetic order is undecided, since the lowest states are too close to rank with confidence.", "The crystal comes out as a metal with its U, which suits insulators: a U favours moments, and an order of charges or orbitals that would open a gap can be missed."]}, "run_times": {"this_property": ["HSE06 single point with band energies, 2 runs (37 atoms, 36 k-points, bands at 11 k-points, spin-polarised): 6.9 to 8.0 min each on 32 vCPUs (Intel Xeon).", "PBEsol+U single point, 7 runs (37 atoms, 8 k-points, spin-polarised): 51 to 67 s each on 4 vCPUs (Intel Xeon), summing to 6.8 min.", "PBEsol+U search for the lowest filling of the orbitals (37 atoms, 8 k-points, spin-polarised, light settings): 2.5 min on 4 vCPUs (Intel Xeon).", "Together these used 8.6 vCPU-hours."]}}